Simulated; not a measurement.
{"molecule": "SnMe(NH2)2", "what": "The cross section and rate for the ionisation of diamido(methyl)tin by electrons, with its polarisability, in the gas", "formula": "CH7N2Sn", "ligands": {"Me": "methyl", "NH2": "amido"}, "about": "Each species is calculated as one molecule in vacuum, in its lowest form found. Molecules are chosen to fill series, and some have never been made.", "series": ["The ions of MMe(NH2)2, in the gas", "The ions of Sn(NH2)2X, in the gas", "The ions of SnMeX2, in the gas", "The ions of SnMeₙ(NH2)2, in the gas", "The ions of SnMe₃₋ₙ(NH2)ₙ, in the gas", "The ions of SnMe(NH2)ₙ, in the gas"], "method": {"structure": "The lowest form found of the neutral, a doublet, from starts that the learned potential OrbMol-v2 proposed. It was relaxed in ωB97X-D3(BJ), in PySCF.", "cross_section": "The binary-encounter-Bethe (BEB) model of Kim and Rudd (Phys. Rev. A 50, 3954), a formula with no fitted constant, on the binding and kinetic energies of Hartree–Fock orbitals from PySCF 2.15.1. Those are in def2-TZVP. The level with the largest share (95%) of the orbital that ωB97X-D3(BJ)'s ion lacks is moved to ωB97M-V's vertical ionisation energy, as is any that lies above that, and the others keep Hartree–Fock's energies, which are often too deep. The rates depend strongly on those levels, so they're rougher than the peak. It's the total over all the ions that a collision gives, but leaves out excitation followed by autoionisation. Orbitals of like energies are listed together. Atoms beyond Ne have that basis uncontracted, and SBKJC core potentials, after Huo and Kim (Chem. Phys. Lett. 319, 576). Ionisation from those cores is left out.", "on_G₀W₀'s_levels": "The same sum, on ωB97X-D3(BJ)'s orbitals in that basis, with their binding energies from PySCF's G₀W₀ (density-fitted, by analytic continuation), and with no level moved. Each estimates a band of the photoelectron spectrum, without spin–orbit coupling, though beyond about 20 eV a real band often breaks up into satellites. Levels that DFT puts deeper than 40 eV only keep DFT's energies, and are marked so. A level's make-up is Löwdin's, in the free atoms' orbitals. Each spin has levels of its own, which only roughly stand for the ion's multiplets.", "dipole_and_polarisability": "ωB97M-V without its VV10 term, in PySCF, with all electrons in x2c-TZVPPall and diffuse functions. The polarisability is the electronic part alone, from the dipole in small static fields."}, "checks_against_measurements": ["On 13 measured peak cross sections of main-group molecules (etchants, CO2 and halides of Si, Ga, Ge and Sn), BEB on Hartree–Fock's levels is off by a mean of 1.54 Å² (20.6%), and it misses the limits that were set beforehand (20% in values, 50% in their differences, and 85% of those with the right sign). Its mean signed error is -9.8%, and its largest is 3.71 Å². Its differences between related molecules are 38% off, and 10 of the 11 that are clearly not zero have the right sign. On those 13, BEB on G₀W₀'s levels is off by 22.7%, and misses the limits too. On 7 more (alcohols, oxides of nitrogen and C2H2), which are too few to judge, the two are off by 12.5% and 20.6%, or 16.1% and 19.5% with a rough value for SiMe4.", "The rates, and the cross sections away from the peak, aren't checked.", "On 240 measured photoelectron bands up to 20 eV, of 50 small closed-shell molecules with no metal (matched in order), G₀W₀ is off by a mean of 0.24 eV (1.6%) and at most 1.0 eV, which passes the limit of 3% that was set beforehand. On 58 measured first bands of closed shells, many with heavy atoms, G₀W₀ is off by a mean of 0.15 eV (1.3%) and at most 0.5 eV, which passes the limit of 3% that was set beforehand. Radicals' aren't checked.", "On 16 measured polarisabilities (of hydrides, halides, three metallocenes and OsO4), ωB97M-V is off by a mean of 0.31 Å³ (3.6%), which passes the limit of 6% that was set beforehand, as do its trends. It had no case like this one, so this counts as unchecked."], "vertical_ionisation_energy_eV": {"ωB97M-V": 7.23, "PBE0-D3(BJ)": 7.13, "r²SCAN-D4": 7.08, "B2GP-PLYP-D3(BJ)": 7.09, "CCSD(T)": 7.1}, "Hartree–Fock_orbitals_[binding_eV,kinetic_eV,electrons]": [[8.1, 23.8, 1, "moved to the ionisation energy"], [9.9, 37.1, 1], [10.4, 30.9, 1], [11.0, 40.1, 1], [11.5, 31.9, 2], [12.3, 31.6, 1], [13.4, 38.2, 2], [15.1, 25.5, 4], [16.5, 28.3, 1], [16.9, 33.4, 4], [17.3, 24.3, 1], [25.2, 32.2, 2], [29.6, 48.3, 3], [30.2, 47.5, 1], [305.1, 435.9, 2], [422.4, 602.0, 4]], "BEB_cross_section_Å²": {"8 eV": 0.132, "10 eV": 0.484, "12 eV": 1.09, "15 eV": 2.41, "20 eV": 5.1, "30 eV": 8.81, "50 eV": 11.7, "70 eV": 12.2, "100 eV": 11.7, "200 eV": 9.11, "500 eV": 5.26, "1000 eV": 3.17}, "its_peak": {"eV": 70, "Å²": 12.2}, "BEB_rate_coefficient_for_Maxwellian_electrons_m³_per_s": {"kT = 2 eV": {"value": 6.6e-16, "with_the_methods'_highest_and_lowest_ionisation_energies": [6.6e-16, 7.2e-16]}, "kT = 3 eV": {"value": 3.9e-15, "with_the_methods'_highest_and_lowest_ionisation_energies": [3.9e-15, 4e-15]}, "kT = 5 eV": {"value": 2e-14, "with_the_methods'_highest_and_lowest_ionisation_energies": [2e-14, 2.1e-14]}, "kT = 10 eV": {"value": 9.3e-14, "with_the_methods'_highest_and_lowest_ionisation_energies": [9.3e-14, 9.4e-14]}}, "on_G₀W₀'s_levels": {"G₀W₀_levels_[binding_eV,kinetic_eV,electrons,make-up]": [[7.4, 26.8, 1, "32% Sn 5p, 32% N 2p"], [9.1, 39.5, 1, "90% N 2p"], [9.7, 41.4, 1, "91% N 2p"], [9.8, 33.0, 1, "66% N 2p"], [10.5, 32.6, 1, "60% N 2p"], [10.8, 30.7, 1, "37% C 2p, 31% N 2p"], [11.4, 31.4, 1, "34% N 2p, 33% C 2p"], [12.4, 39.2, 2, "71% N 2p"], [14.2, 25.9, 4, "57% C 2p, 36% H 1s"], [15.7, 27.3, 1, "55% N 2p, 21% Sn 5s"], [15.8, 34.1, 3, "61% N 2p, 30% H 1s"], [15.9, 23.3, 1, "45% N 2p, 34% Sn 5s"], [16.0, 34.5, 1, "63% N 2p, 32% H 1s"], [22.1, 32.9, 2, "52% C 2s, 38% H 1s"], [25.7, 49.2, 3, "61% N 2s, 29% H 1s"], [26.0, 47.7, 1, "60% N 2s, 28% H 1s"], [279.1, 435.5, 2, "99% C 1s", "DFT's"], [391.3, 601.5, 4, "100% N 1s", "DFT's"]], "BEB_cross_section_Å²": {"8 eV": 0.089, "10 eV": 0.487, "12 eV": 1.35, "15 eV": 2.99, "20 eV": 6.1, "30 eV": 10.2, "50 eV": 13.2, "70 eV": 13.6, "100 eV": 13.0, "200 eV": 10.0, "500 eV": 5.76, "1000 eV": 3.46}, "its_peak": {"eV": 67, "Å²": 13.6}, "BEB_rate_coefficient_for_Maxwellian_electrons_m³_per_s": {"kT = 2 eV": 7.3e-16, "kT = 3 eV": 4.5e-15, "kT = 5 eV": 2.4e-14, "kT = 10 eV": 1.1e-13}, "agreement": "Its first level, at 7.41 eV, is 2% above ωB97M-V's vertical ionisation energy. Its peak is 12% above that on Hartree–Fock's levels, and its rate at kT = 3 eV is 17% above theirs."}, "in_ωB97M-V": {"dipole_moment_D": 1.57, "mean_polarisability_Å³": 12.1}, "atoms_in_ωB97X-D3(BJ)_Å": "Sn 0.000 0.000 0.000; C -0.684 -0.074 -2.044; H -0.909 0.952 -2.342; H 0.099 -0.478 -2.686; H -1.578 -0.692 -2.130; N 1.587 1.286 0.062; H 1.546 1.935 0.840; H 2.504 0.858 0.058; N -1.420 1.099 0.965; H -2.377 0.843 0.758; H -1.327 1.163 1.971", "run_times": ["ωB97X-D3(BJ) relaxations of a neutral species, with its vibrations, and its single points in four functionals and with spin–orbit coupling, and its ions at that structure, its Hartree–Fock orbitals and its dipole in small fields, in PySCF (11 atoms): 916 s on 4 vCPUs (Intel Xeon).", "ωB97X-D3(BJ) single points of a neutral and its cation, with the neutral's Hartree–Fock orbitals and G0W0 levels, in PySCF (11 atoms): 59 s on 4 vCPUs (Intel Xeon)."]}